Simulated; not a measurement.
{"material": "amorphous SiO₂/largely crystalline HfO₂ with an oxide layer of 50% La and 50% Pa", "family": "dipole layers between amorphous silica and largely crystalline hafnia", "design": {"dopant": "La", "codopant": "Pa", "share": 50}, "added_cations_1e14_per_cm2": {"La": 3.63, "Pa": 3.63}, "method": "Learned potentials made this structure. NEP89 quenched the two films, and PET-MAD relaxed them, and then, with every mass set to 25 u, melted the middle of the stack at 5000 K, held it at 3200 K for 4.5 ps, cooled it to 1400 K in 9 ps and then to 100 K, and relaxed it. r²SCAN at 500 eV (PAW, Γ point, dipole correction) then relaxed it for up to 12 steps, towards 0.12 eV/Å. Atoms tagged 0 stayed where the potentials put them, and those tagged 2 moved as one body. The undoped stacks' and crystalline oxides' values were calculated beforehand in the DFT code, with the same PAW files. A threshold shift is the vacuum step of a blank, which is the same stack with a layer of HfO₂, less this stack's.", "check_against_measurements": "This method missed its check: for six elements, differences between mean shifts were 0.32 V off, where 0.25 was allowed and predicting no change gives 0.44. That supports a large change's direction, and not its size. The other quantities are unchecked. No measured shift was compared for Pa.", "limits": "There is no silicon channel, gate metal or fixed charge, and the layer was put at the interface by hand. The potentials have no explicit long-range electrostatics. PET-MAD's energies favour large dipoles more than r²SCAN's do, so it probably exaggerates differences between layers. The slab's free faces can set its gap. The melt's height is fixed by an assumed volume for each oxide, which the added thickness mostly repeats.", "note": "This is one small glass. Its step scatters from glass to glass by 0.6 to 1.2 V, depending on the layer, so only the mean of many is a prediction. A state's shares are as the DFT code divides it among the atoms, and another division would give other shares.", "zero_of_the_shifts": "The blank only adds HfO₂ to HfO₂, which should shift nothing, yet its vacuum step lies 0.26 ± 0.05 V from that of the stack with no layer, for an unknown cause. So the zero of these shifts is unsure by about that much, and those from the blank were mostly more negative than the measured ones.", "threshold_shift_of_all_cells_V": {"mean": -0.387, "standard_error": 0.07, "cells": 128, "mean_from_the_stack_with_no_layer": -0.122}, "r2SCAN": {"vacuum_step_hafnia_less_silica_eV": -1.005, "slab_gap_eV": 3.285, "highest_filled_state_shares": {"O": 0.94, "Si": 0.0, "Hf": 0.05, "La": 0.0, "Pa": 0.01}, "lowest_empty_state_shares": {"O": 0.1, "Si": 0.0, "Hf": 0.0, "La": 0.01, "Pa": 0.88}, "threshold_shift_V": -0.836, "largest_force_left_eV_per_angstrom": 0.246, "dopants": {"La": {"effective_coordination_number": 5.25, "oxygen_bond_angstrom": 2.424, "share_of_its_oxygens_on_Si": 0.63, "share_of_its_oxygens_on_Hf": 0.32}, "Pa": {"effective_coordination_number": 5.16, "oxygen_bond_angstrom": 2.171, "share_of_its_oxygens_on_Si": 0.26, "share_of_its_oxygens_on_Hf": 0.42}}, "Si_O_Si_bridges": 40, "oxygens_on_one_Si": 16, "O_O_bonds": 0}, "structure_from_the_learned_potentials": {"cell_angstrom": [10.5, 10.5, 30.0], "elements": "O Si O Si O O Si Si O Si O Si O O O O Si O O O O Si Si O O O Si O O O O O Si O O O O Si O O O O Si O O Si Si Si O O O Si O O Si O O O O O O Si Si O O O O O Si Si Si Si O Hf O O Hf O O O Hf Hf O O O Hf O Hf O Hf O O Hf O O O O Hf O O O O O Hf Hf O O Hf Hf O O Hf Hf O Hf O O Hf O O O O O O O O Hf O Hf O Hf O O O O O O Hf O O O Hf Hf Hf La O O O O O Pa O O O O O O Pa O La O Pa O La La O O Pa", "tags": "001110000111110001010111100110010101011101101011111100110110000000000011112222222112121111212222121111112121222222222121111222211122121211112111111111111111111111111111", "positions_angstrom": [[10.264, 2.8, 5.553], [2.263, 7.018, 7.097], [3.644, 7.747, 13.946], [6.348, 5.774, 13.821], [3.672, 6.955, 11.266], [3.798, 2.827, 8.342], [10.419, 5.594, 7.593], [8.931, 3.667, 6.062], [3.517, 6.931, 6.094], [3.622, 6.587, 12.845], [4.554, 1.089, 10.283], [3.493, 2.268, 9.919], [7.293, 1.725, 12.048], [6.613, 10.068, 10.837], [2.628, 7.058, 8.678], [5.298, 7.05, 7.918], [6.586, 6.3, 8.51], [7.273, 6.322, 12.555], [7.691, 7.498, 8.575], [8.85, 6.258, 10.595], [1.378, 5.684, 6.914], [9.824, 9.304, 11.612], [7.139, 0.105, 12.295], [9.224, 2.448, 10.079], [10.355, 8.256, 12.683], [4.754, 1.205, 6.401], [3.985, 2.627, 6.738], [6.817, 1.939, 9.53], [10.283, 10.454, 16.181], [5.816, 10.239, 8.372], [1.142, 0.468, 6.183], [2.532, 9.09, 10.447], [9.658, 3.0, 8.623], [5.055, 2.16, 14.298], [2.437, 2.69, 6.19], [9.276, 2.846, 16.515], [10.167, 6.987, 8.369], [7.429, 5.619, 11.123], [3.466, 3.294, 11.166], [4.862, 5.495, 13.135], [7.506, 3.908, 5.276], [1.129, 6.763, 10.824], [5.953, 0.558, 9.737], [3.308, 9.922, 7.493], [0.458, 10.434, 11.255], [5.055, 7.336, 6.331], [1.595, 10.355, 10.051], [9.056, 7.415, 9.424], [6.291, 5.847, 10.026], [7.617, 4.045, 11.264], [9.322, 8.79, 10.171], [0.203, 3.599, 16.079], [1.452, 8.335, 6.589], [1.031, 9.946, 8.59], [2.473, 7.454, 10.258], [2.135, 1.361, 9.983], [5.306, 8.948, 6.107], [2.645, 1.378, 13.384], [2.299, 5.662, 13.239], [5.923, 6.235, 5.465], [10.247, 4.506, 8.775], [1.723, 9.815, 7.168], [6.281, 4.722, 6.037], [6.855, 5.044, 7.526], [4.933, 3.802, 6.109], [8.547, 2.899, 7.445], [9.44, 5.187, 6.372], [0.447, 2.175, 8.038], [0.943, 2.064, 6.468], [4.836, 10.209, 7.066], [0.858, 9.212, 16.058], [7.725, 2.532, 10.73], [5.399, 7.854, 19.16], [0.93, 9.025, 19.369], [0.725, 6.396, 24.661], [0.72, 8.838, 24.723], [9.474, 2.45, 24.3], [2.471, 6.446, 22.702], [4.22, 6.395, 24.659], [2.472, 1.198, 22.718], [2.471, 7.692, 24.291], [1.008, 3.98, 19.242], [2.938, 2.993, 19.664], [9.471, 9.17, 22.909], [0.092, 5.243, 15.989], [5.974, 2.45, 24.3], [4.177, 0.332, 21.091], [5.982, 1.073, 20.478], [6.226, 10.257, 13.527], [2.446, 6.465, 20.584], [5.968, 6.45, 22.702], [8.544, 2.138, 19.107], [0.724, 5.033, 23.184], [2.472, 3.916, 22.903], [7.723, 8.838, 24.724], [0.722, 3.595, 24.719], [2.856, 8.22, 19.743], [9.472, 7.694, 24.293], [5.96, 2.879, 19.706], [7.922, 8.1, 16.961], [7.721, 0.232, 21.082], [7.885, 5.523, 17.25], [0.547, 2.386, 20.45], [9.5, 6.484, 20.503], [4.222, 10.285, 23.2], [7.863, 7.562, 20.479], [9.475, 6.446, 22.706], [9.435, 6.762, 16.99], [7.723, 10.286, 23.203], [5.974, 3.921, 22.905], [7.723, 1.153, 24.677], [2.472, 2.448, 24.301], [0.722, 10.285, 23.201], [9.476, 3.916, 22.901], [7.725, 5.032, 23.182], [0.725, 1.151, 24.677], [4.22, 8.836, 24.721], [9.519, 1.034, 20.557], [4.223, 1.15, 24.676], [0.143, 7.799, 15.621], [2.236, 5.518, 18.793], [4.045, 1.985, 17.088], [6.477, 3.364, 17.138], [5.973, 9.174, 22.913], [7.726, 3.595, 24.715], [5.973, 1.202, 22.718], [5.971, 7.692, 24.291], [0.652, 7.689, 20.875], [9.017, 0.984, 17.378], [5.59, 0.108, 18.85], [4.222, 5.032, 23.184], [2.471, 9.171, 22.91], [7.727, 5.042, 20.92], [9.473, 1.197, 22.72], [9.613, 4.862, 19.055], [7.72, 6.398, 24.655], [2.403, 0.122, 19.011], [2.382, 1.301, 20.583], [0.822, 5.149, 21.046], [4.237, 5.646, 21.064], [4.221, 3.593, 24.717], [7.645, 4.078, 18.809], [4.099, 9.393, 18.561], [6.151, 6.517, 20.56], [0.092, 6.108, 12.63], [0.746, 3.075, 14.631], [3.263, 4.171, 15.312], [7.022, 4.395, 14.259], [1.128, 3.26, 17.37], [10.123, 7.462, 18.67], [3.388, 3.284, 13.505], [8.706, 1.74, 14.2], [9.825, 10.35, 18.928], [6.302, 6.879, 14.944], [1.673, 8.762, 17.39], [4.518, 8.797, 16.7], [1.833, 9.776, 14.908], [7.086, 2.417, 15.143], [4.441, 5.83, 16.956], [4.197, 10.115, 14.625], [6.007, 5.319, 18.942], [4.446, 3.572, 17.99], [8.69, 10.111, 12.419], [2.517, 6.37, 15.906], [0.352, 0.908, 13.844], [0.752, 10.411, 21.067], [7.339, 0.743, 16.497], [6.129, 7.078, 17.117]]}, "structure_after_r2SCAN": {"cell_angstrom": [10.5, 10.5, 30.0], "elements": "O Si O Si O O Si Si O Si O Si O O O O Si O O O O Si Si O O O Si O O O O O Si O O O O Si O O O O Si O O Si Si Si O O O Si O O Si O O O O O O Si Si O O O O O Si Si Si Si O Hf O O Hf O O O Hf Hf O O O Hf O Hf O Hf O O Hf O O O O Hf O O O O O Hf Hf O O Hf Hf O O Hf Hf O Hf O O Hf O O O O O O O O Hf O Hf O Hf O O O O O O Hf O O O Hf Hf Hf La O O O O O Pa O O O O O O Pa O La O Pa O La La O O Pa", "tags": "001110000111110001010111100110010101011101101011111100110110000000000011112222222112121111212222121111112121222222222121111222211122121211112111111111111111111111111111", "positions_angstrom": [[10.264, 2.8, 5.553], [2.263, 7.018, 7.097], [3.907, 7.814, 13.958], [6.645, 6.05, 13.685], [3.83, 7.017, 11.249], [3.798, 2.827, 8.342], [10.419, 5.594, 7.593], [8.931, 3.667, 6.062], [3.517, 6.931, 6.094], [3.861, 6.68, 12.837], [4.572, 1.106, 10.274], [3.51, 2.284, 9.916], [7.296, 1.696, 12.063], [6.639, 10.049, 10.782], [2.628, 7.058, 8.678], [5.298, 7.05, 7.918], [6.586, 6.3, 8.51], [7.346, 6.583, 12.316], [7.691, 7.498, 8.575], [8.931, 6.142, 10.48], [1.378, 5.684, 6.914], [9.812, 9.273, 11.607], [7.154, 0.055, 12.234], [9.238, 2.478, 10.097], [10.288, 8.227, 12.676], [4.754, 1.205, 6.401], [3.985, 2.627, 6.738], [6.85, 1.941, 9.554], [10.542, 10.432, 15.694], [5.816, 10.239, 8.372], [1.142, 0.468, 6.183], [2.618, 9.101, 10.412], [9.658, 3.0, 8.623], [5.542, 2.722, 14.038], [2.437, 2.69, 6.19], [9.83, 2.761, 16.04], [10.167, 6.987, 8.369], [7.501, 5.617, 11.048], [3.501, 3.365, 11.116], [5.125, 5.606, 13.155], [7.506, 3.908, 5.276], [1.267, 6.77, 10.929], [5.966, 0.572, 9.724], [3.308, 9.922, 7.493], [0.49, 10.369, 11.218], [5.055, 7.336, 6.331], [1.643, 10.33, 10.031], [9.057, 7.388, 9.422], [6.309, 5.779, 9.993], [7.575, 4.043, 11.332], [9.296, 8.762, 10.177], [0.741, 3.603, 15.738], [1.452, 8.335, 6.589], [1.031, 9.946, 8.59], [2.559, 7.453, 10.276], [2.153, 1.358, 10.023], [5.306, 8.948, 6.107], [3.131, 1.489, 13.352], [2.622, 5.677, 13.29], [5.923, 6.235, 5.465], [10.247, 4.506, 8.775], [1.723, 9.815, 7.168], [6.281, 4.722, 6.037], [6.855, 5.044, 7.526], [4.933, 3.802, 6.109], [8.547, 2.899, 7.445], [9.44, 5.187, 6.372], [0.447, 2.175, 8.038], [0.943, 2.064, 6.468], [4.836, 10.209, 7.066], [1.128, 9.208, 15.535], [7.746, 2.549, 10.761], [6.108, 8.094, 18.997], [1.586, 9.134, 18.908], [1.439, 6.521, 24.235], [1.434, 8.962, 24.297], [10.189, 2.574, 23.874], [3.185, 6.57, 22.277], [4.935, 6.52, 24.234], [3.186, 1.322, 22.293], [3.185, 7.816, 23.866], [1.583, 4.083, 18.836], [3.542, 3.053, 19.078], [10.185, 9.295, 22.484], [0.57, 5.222, 15.646], [6.688, 2.574, 23.874], [4.918, 0.428, 20.521], [6.754, 1.301, 20.034], [6.239, 10.244, 13.463], [3.127, 6.571, 20.138], [6.683, 6.574, 22.276], [9.074, 2.214, 18.713], [1.438, 5.157, 22.758], [3.186, 4.04, 22.477], [8.437, 8.963, 24.299], [1.436, 3.719, 24.293], [3.486, 8.247, 19.135], [10.186, 7.818, 23.867], [6.527, 3.072, 19.227], [8.553, 8.119, 16.756], [8.43, 0.364, 20.689], [8.371, 5.543, 16.744], [1.204, 2.506, 20.05], [10.183, 6.618, 20.118], [4.936, 10.409, 22.775], [8.599, 7.73, 20.144], [10.189, 6.57, 22.28], [9.984, 6.687, 16.75], [8.437, 10.41, 22.777], [6.688, 4.045, 22.48], [8.438, 1.277, 24.252], [3.187, 2.572, 23.875], [1.436, 10.409, 22.775], [10.19, 4.04, 22.475], [8.44, 5.157, 22.756], [1.44, 1.275, 24.251], [4.934, 8.961, 24.295], [10.195, 1.131, 20.107], [4.938, 1.275, 24.25], [0.532, 7.702, 15.244], [2.809, 5.61, 18.314], [4.612, 1.66, 16.588], [6.979, 3.393, 16.697], [6.687, 9.299, 22.487], [8.44, 3.719, 24.289], [6.687, 1.326, 22.293], [6.686, 7.817, 23.866], [1.378, 7.816, 20.474], [9.367, 0.98, 16.965], [6.576, 0.275, 18.418], [4.936, 5.156, 22.758], [3.185, 9.295, 22.484], [8.457, 5.181, 20.557], [10.187, 1.321, 22.294], [10.206, 5.035, 18.52], [8.434, 6.522, 24.23], [3.076, 0.201, 18.603], [3.038, 1.423, 20.135], [1.5, 5.25, 20.604], [4.919, 5.796, 20.654], [4.936, 3.718, 24.291], [8.148, 4.175, 18.349], [4.918, 9.649, 18.45], [6.877, 6.687, 20.23], [0.331, 6.146, 12.874], [1.391, 3.197, 14.294], [3.668, 4.152, 15.484], [7.534, 4.788, 14.117], [1.604, 3.198, 17.038], [10.813, 7.552, 18.305], [3.647, 3.438, 13.461], [9.338, 2.504, 13.444], [10.459, 10.466, 18.472], [6.649, 7.228, 14.73], [2.076, 8.934, 16.828], [5.042, 8.847, 16.633], [2.013, 9.781, 14.319], [7.658, 2.684, 14.552], [5.119, 5.832, 16.66], [4.374, 10.263, 14.713], [6.765, 5.602, 18.588], [4.884, 3.48, 17.23], [8.723, 10.165, 12.392], [3.07, 6.59, 15.994], [0.72, 1.085, 13.457], [1.441, 10.53, 20.62], [7.876, 0.924, 15.735], [6.717, 7.205, 16.884]]}, "run_times": ["melt and quench of 2 cells with the learned potential PET-MAD, 64 runs (168 atoms): 1,933 to 6,230 s each on 4 vCPUs (AMD EPYC, Intel Xeon).", "r²SCAN relaxation, 128 runs (168 atoms): 371 to 2,107 s each on 16 vCPUs (AMD EPYC, Intel Xeon).", "HSE06 single point, 4 runs (168 atoms): 621 to 896 s each on 16 vCPUs (AMD EPYC, Intel Xeon)."]}